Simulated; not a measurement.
{"formula": "Pd8AsTe2", "space_group": "C2/m", "property": "relaxed structure and formation energy", "method": {"name": "r²SCAN", "program": "our DFT code", "known_error": "On compounds other than oxides and halides in our tests, it missed measured formation enthalpies by 0.06 eV per atom and volumes by 1.6% on average. Its competing phases and elements may have used any of our builds. Put on one zero, their energies agreed within 0.13 meV per atom in nine of ten, but about one magnetic run in fifty ended in another state."}, "notes": ["A learned potential took the relaxation's first steps, and DFT finished it. No distortion of lower symmetry was looked for, except any that an order of spins or orbitals brings, so the crystal may be unstable against one.", "The values with spin–orbit coupling rest on a further run, with no atom moved. All the others leave it out. In our tests on six compounds, our DFT code and VASP differed by 0.01 eV per atom on average in the coupling's effect on the formation energy.", "The hull is built from a list of measured and predicted phases of these elements, in the same method. Most of those were relaxed by a learned potential and then loosely by DFT, which in a few left the potential's cell as it was.", "In our tests the cohesive energies of 22 transition metals missed by 0.4 eV per atom on average, and a compound carries its elements' errors in proportion.", "The states at the Fermi level are averaged over about 0.1 eV.", "A label such as Pd1 counts that element's sites, in the structure's order.", "Our list of phases has no other structure of this formula, so none was compared."], "structure": {"cell": {"a": 14.309, "b": 4.289, "c": 6.664, "beta": 115}, "sites": [["Pd", "4i", 0.0803, 0, 0.4193], ["Pd", "4i", 0.1694, 0, 0.941], ["Pd", "4i", 0.3082, 0, 0.7092], ["Pd", "4i", 0.467, 0, 0.1665], ["As", "2a", 0, 0, 0], ["Te", "4i", 0.3293, 0, 0.334]], "relaxed_in": "r²SCAN", "before_relaxation": {"source": "a calculated one from the Alexandria database", "space_group": "C2/m", "cell": {"a": 14.358, "b": 4.339, "c": 6.712, "beta": 114.92}, "sites": [["Pd", "4i", 0.0816, 0, 0.4216], ["Pd", "4i", 0.1691, 0, 0.9413], ["Pd", "4i", 0.3088, 0, 0.713], ["Pd", "4i", 0.4683, 0, 0.1702], ["As", "2a", 0, 0, 0], ["Te", "4i", 0.329, 0, 0.3351]]}}, "values": {"formation_energy_eV_per_atom": -0.294, "energy_above_hull_meV_per_atom": 36, "cohesive_energy_eV_per_atom": 3.95, "band_gap_eV": 0.0, "states_at_fermi_level_per_eV_per_atom": 0.37, "unenhanced_sommerfeld_coefficient_mJ_per_K2_per_mol_of_atoms": 0.88, "density_g_per_cm3": 10.59, "volume_Å3_per_atom": 16.85, "magnetic_order": "none", "formation_energy_with_spin_orbit_eV_per_atom": -0.284, "band_gap_with_spin_orbit_eV": 0.0, "states_at_fermi_level_with_spin_orbit_per_eV_per_atom": 0.38, "dimensions_of_bonding": 3, "is_polar": false, "nearest_neighbours_Å": {"Pd–As": 2.53, "Pd–Te": 2.64}, "neighbours": {"Pd1": "1 As at 2.53 Å, 2 Te at 2.68 Å and 7 Pd at 2.78 to 3.16 Å", "Pd2": "1 As at 2.61 Å, 3 Te (1 at 2.65 and 2 at 2.83 Å) and 8 Pd at 2.78 to 3.16 Å [PdAsTe₃ tetrahedron, angles 99 to 114°]", "Pd3": "3 Te (1 at 2.64 and 2 at 2.84 Å) and 8 Pd at 2.93 to 3.08 Å", "Pd4": "2 As at 2.55 Å, 1 Te at 2.64 Å and 7 Pd at 2.75 to 2.96 Å [1 more Te at 3.37 Å]", "As": "8 Pd (2 at 2.53, 4 at 2.55 and 2 at 2.61 Å)", "Te": "9 Pd at 2.64 to 2.84 Å"}, "lowest_mixture_of_other_formulas": [{"formula": "Pd5As", "space_group": "C2/m", "share_of_atoms": 0.545, "formation_energy_eV_per_atom": -0.273, "structure_is_from": "the Materials Project"}, {"formula": "Pd3Te2", "space_group": "R32", "share_of_atoms": 0.455, "formation_energy_eV_per_atom": -0.398, "structure_is_from": "OQMD"}], "energy_above_that_mixture_meV_per_atom": 36}, "notes_on_the_results": {"notes": ["Through its 0 to 2 As and 1 to 3 Te, each Pd shares edges with 2 to 6 Pd, and corners with 16 to 19 Pd (Pd–As/Te–Pd 66 to 180°).", "The formation energy is relative to fcc Pd (ferromagnetic in r²SCAN, unlike the real metal; the moments lower that metal by about 10 meV per Pd atom), black As (not its usual form) and trigonal Te.", "No lower state came from starting with parallel spins."]}, "run_times": {"relaxation_and_ground_state": ["The learned potential PET-MAD, first guess at the structure, which DFT may not use (11 atoms): 18 s on 4 vCPUs (AMD EPYC).", "Our DFT code, r²SCAN single point, 2 runs (11 atoms): 15 s (192 k-points, light settings) and 16 s (48 k-points, spin-polarised) on 4 vCPUs (AMD EPYC).", "Our DFT code, r²SCAN single point, 3 runs (11 atoms): from 9 s to 11 s (both of those: 192 k-points, spin-polarised, light settings) on 16 vCPUs (AMD EPYC), summing to 31 s.", "Our DFT code, r²SCAN relaxation (11 atoms, 225 k-points, 7 steps): 16 s on 16 vCPUs (AMD EPYC).", "Our DFT code, r²SCAN single point with band energies (11 atoms, 243 k-points, bands at 338 k-points): 21 s on 16 vCPUs (AMD EPYC).", "Our DFT code, r²SCAN single point with density of states (11 atoms, 135 k-points, 1,080-point k-mesh for the density of states): 14 s on 16 vCPUs (Intel Xeon).", "Our DFT code, r²SCAN+SOC single point with density of states (11 atoms, 135 k-points, 1,080-point k-mesh for the density of states): 62 s on 16 vCPUs (AMD EPYC).", "Together these used 42 vCPU-minutes."]}}